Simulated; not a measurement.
{"formula": "Zr6C5", "space_group": "P3_112", "property": "plasma frequency and Fermi velocity", "method": {"name": "r²SCAN", "program": "The DFT code and BoltzTraP2 26.3.1", "known_error": "In our tests on 28 metals, its plasma frequencies missed the measured ones by 13% in the median and were mostly too high, most of all in the magnets Fe and FeSn, at 1.7 and 2.6 times the measured."}, "notes": ["BoltzTraP2 interpolated the bands from 860 irreducible k-points. The sums over the Fermi surface are at 300 K, without spin–orbit coupling. The plasma frequency is Drude's, unscreened. All electrons are taken to have one mean free path λ, which isn't calculated. Correlations that make electrons heavier are left out."], "values": {"plasma_frequency_eV": 2.91, "rms_fermi_velocity_1e5_m_per_s": 4.38, "resistivity_times_mean_free_path_1e-16_ohm_m2": 26.0, "lowest_plasma_frequency_eV": 2.21, "highest_plasma_frequency_eV": 3.2, "resistivity_times_mean_free_path_along_best_axis_1e-16_ohm_m2": 21.8, "resistivity_times_mean_free_path_along_worst_axis_1e-16_ohm_m2": 42.9}, "structure": {"cell": {"a": 5.78, "c": 16.357}, "sites": [["Zr", "6c", 0.0944, 0.2217, 0.4154], ["Zr", "6c", 0.1269, 0.5567, 0.2514], ["Zr", "6c", 0.4293, 0.2076, 0.2542], ["C", "3a", 0.1107, 0.8893, "1/3"], ["C", "3a", 0.4422, 0.5578, "1/3"], ["C", "3a", 0.7792, 0.2208, "1/3"], ["C", "3b", 0.1116, 0.8884, "5/6"], ["C", "3b", 0.445, 0.555, "5/6"]], "relaxed_in": "r²SCAN", "starting_structure": "a calculated one from the Open Quantum Materials Database"}, "ground_state": {"method": "r²SCAN", "program": "dft", "energy_above_hull_meV_per_atom": 0, "magnetic_order": "none"}, "notes_on_the_results": {"notes": ["The plasma frequency is 3.20 eV in the ab plane and 2.21 along c, with a root mean square of 2.91. On their own k-mesh, these sums have 0.24 states per eV and atom at the Fermi level.", "The resistivity times λ is 21.8 × 10⁻¹⁶ Ω m² in the ab plane and 42.9 along c, with a harmonic mean of 26.0."]}, "run_times": {"this_property": ["r²SCAN single point with band energies, 10 runs (33 atoms, 96 k-points): from 22 s (bands at 25 k-points) to 3.8 min (bands at 320 k-points) on 16 vCPUs, summing to 23 min.", "BoltzTraP2, band interpolation and Boltzmann transport, 5 runs (33 atoms): from 3 s (7 bands, 25 irreducible k-points) to 9 s (9 bands, 860 irreducible k-points) on 4 vCPUs (AMD EPYC), summing to 23 s.", "Together these used 6.3 vCPU-hours."]}}